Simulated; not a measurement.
{"material": "amorphous Co₅₀Fe₂₁Al₁₇Nb₁₂", "nominal_atomic_percent": {"Al": 17.0, "Co": 50.0, "Fe": 21.0, "Nb": 12.0}, "how_its_cells_were_made": "The learned potential PET-OMat-S 1.0 cooled 4 melts of about 100 atoms (starting temperature 1900 to 2100 K) at 21 to 190 K/ps, with its pressure corrected to DFT's, to 45% of their starting temperature, and then to 300 K in a few ps. VASP, in r²SCAN at one k-point, with collinear spin from a ferromagnetic start, then relaxed each glass's atoms and volume at 0 K. So fast a quench leaves more disorder than a real glass has, and the composition may really crystallise or unmix.", "cell": "Number 3 of 4. One cell's values scatter about the glass's.", "atoms_in_the_cell": {"Al": 17, "Co": 49, "Fe": 21, "Nb": 12}, "structure": {"method": "A learned potential's quench, relaxed in r²SCAN by VASP.", "cubic_cell_side_angstrom": 10.735, "positions_angstrom": {"Al": [[7.4, 7.81, 9.47], [1.74, 4.55, 0.44], [5.28, 4.51, 10.07], [3.35, 0.95, 5.67], [9.66, 3.2, 5.0], [1.15, 2.61, 9.16], [7.15, 3.83, 6.09], [9.46, 8.56, 7.33], [3.31, 2.65, 10.7], [2.66, 3.53, 6.56], [8.03, 1.26, 4.17], [10.62, 9.75, 0.91], [1.16, 6.65, 1.87], [7.72, 1.39, 6.82], [10.02, 0.55, 7.95], [1.83, 7.62, 4.41], [5.25, 1.13, 3.97]], "Co": [[10.66, 2.97, 0.95], [5.25, 6.72, 9.18], [6.11, 3.61, 3.83], [0.8, 4.85, 5.52], [3.44, 7.45, 2.22], [4.17, 1.56, 1.84], [1.53, 1.19, 7.14], [2.1, 2.91, 2.22], [5.73, 0.75, 8.31], [2.58, 0.78, 3.28], [1.18, 6.56, 10.11], [3.52, 9.88, 1.77], [10.06, 7.97, 2.54], [9.07, 9.69, 9.75], [5.31, 9.01, 8.14], [8.02, 1.2, 9.33], [1.14, 9.56, 7.1], [1.34, 2.42, 4.74], [10.09, 0.74, 5.52], [2.12, 8.68, 0.32], [8.21, 4.86, 3.98], [6.17, 6.08, 3.17], [6.52, 5.97, 5.46], [5.24, 2.37, 6.16], [10.14, 4.85, 10.44], [6.79, 10.02, 3.61], [4.9, 4.54, 7.56], [3.09, 4.77, 9.03], [0.71, 7.25, 6.67], [1.74, 0.76, 0.88], [5.73, 10.49, 1.58], [7.69, 5.39, 10.18], [1.41, 9.36, 2.72], [3.45, 6.35, 0.16], [7.21, 7.69, 7.02], [2.36, 5.2, 3.75], [2.78, 6.06, 6.3], [9.34, 9.99, 3.39], [6.7, 1.96, 2.28], [0.35, 8.58, 9.15], [7.53, 9.95, 7.93], [0.09, 3.01, 7.0], [5.51, 8.32, 2.68], [3.4, 10.48, 7.75], [10.4, 8.69, 5.06], [5.82, 8.42, 5.24], [3.58, 2.91, 4.09], [7.06, 5.57, 7.95], [6.58, 10.09, 10.18]], "Fe": [[3.83, 9.51, 4.05], [8.36, 3.1, 0.17], [4.2, 6.9, 4.38], [0.23, 4.16, 3.04], [3.29, 8.71, 6.21], [5.96, 6.43, 0.85], [10.46, 6.3, 4.06], [9.51, 6.51, 8.73], [6.69, 4.18, 1.49], [6.52, 3.03, 8.38], [1.41, 10.69, 9.39], [10.17, 1.14, 10.4], [5.61, 10.52, 6.14], [9.86, 7.42, 0.15], [8.19, 9.87, 5.62], [8.78, 3.06, 2.57], [1.36, 10.33, 4.91], [3.93, 2.24, 8.27], [4.88, 6.87, 6.88], [4.57, 4.68, 5.21], [4.88, 8.42, 0.11]], "Nb": [[8.29, 0.49, 1.31], [7.71, 8.52, 1.38], [0.87, 5.19, 8.08], [8.85, 5.76, 1.81], [9.06, 3.59, 8.42], [8.05, 7.63, 4.16], [5.94, 1.92, 10.68], [9.16, 5.76, 6.27], [4.21, 4.56, 2.16], [3.91, 10.64, 10.1], [2.88, 7.81, 8.65], [0.02, 1.26, 2.95]]}}, "density": {"method": "The volume that VASP's r²SCAN gave after the learned potential's quench.", "known_error": "Against 31 measured amorphous metals it was 3% high on average, and its root-mean-square error in a change was 9%.", "g_per_cm3": 7.56}}